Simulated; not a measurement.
{"formula": "Ti5Ge3C", "space_group": "P6_3/mcm", "property": "relaxed structure and formation energy", "method": {"name": "r²SCAN", "program": "dft", "known_error": "On alloys and other crystals with few anions or none in our tests, it missed measured formation enthalpies by 0.05 eV per atom and volumes by 1.5% on average. Its competing phases and elements may have used any of our builds. Put on one zero, their energies agreed within 0.13 meV per atom in nine of ten, but about one magnetic run in fifty ended in another state."}, "notes": ["A learned potential took the relaxation's first steps, and DFT finished it. No distortion of lower symmetry was looked for, except any that an order of spins or orbitals brings, so the crystal may be unstable against one.", "The hull is built from a list of measured and predicted phases of these elements, in the same method. Most of those were relaxed by a learned potential and then loosely by DFT, which in a few left the potential's cell as it was.", "In our tests the cohesive energies of 22 transition metals missed by 0.4 eV per atom on average, and a compound carries its elements' errors in proportion.", "The states at the Fermi level are averaged over about 0.1 eV.", "A label such as Ti1 counts that element's sites, in the structure's order.", "The formation energy is relative to ω-Ti (lower in r²SCAN than its usual form), diamond Ge and graphite.", "Our list of phases has no other structure of this formula, so none was compared."], "values": {"formation_energy_eV_per_atom": -0.843, "energy_above_hull_meV_per_atom": 0, "cohesive_energy_eV_per_atom": 5.58, "band_gap_eV": 0.0, "states_at_fermi_level_per_eV_per_atom": 0.63, "unenhanced_sommerfeld_coefficient_mJ_per_K2_per_mol_of_atoms": 1.49, "density_g_per_cm3": 6.01, "volume_Å3_per_atom": 14.4, "magnetic_order": "none", "dimensions_of_bonding": 3, "is_polar": false, "nearest_neighbours_Å": {"Ti–C": 2.15, "Ti–Ge": 2.64, "Ti–Ti": 2.64}, "neighbours": {"Ti1": "8 Ti (2 at 2.64 and 6 at 3.28 Å) and 6 Ge at 2.64 Å", "Ti2": "2 C at 2.15 Å (75° apart), 5 Ge (2 at 2.65, 1 at 2.78 and 2 at 2.96 Å) and 10 Ti (2 at 2.95, 4 at 3.14 and 4 at 3.28 Å)", "Ge": "9 Ti at 2.64 to 2.96 Å and 2 Ge at 3.00 Å", "C": "6 Ti at 2.15 Å [CTi₆ octahedron, angles 86 to 94°]"}, "lowest_mixture_of_other_formulas": [{"formula": "Ti10Ge6C", "space_group": "P-31m", "share_of_atoms": 0.54, "formation_energy_eV_per_atom": -0.83, "structure_is_by_analogy": true}, {"formula": "Ti2GeC", "space_group": "P6_3/mmc", "share_of_atoms": 0.318, "formation_energy_eV_per_atom": -0.888, "structure_is_from": "the Materials Project"}, {"formula": "Ti5Ge4", "space_group": "Pnma", "share_of_atoms": 0.143, "formation_energy_eV_per_atom": -0.737, "structure_is_from": "the Materials Project"}], "energy_above_that_mixture_meV_per_atom": -7}, "structure": {"cell": {"a": 7.535, "c": 5.273}, "sites": [["Ti", "4d", "1/3", "2/3", 0], ["Ti", "6g", 0.226, 0, 0.25], ["Ge", "6g", 0.5953, 0, 0.25], ["C", "2b", 0, 0, 0]], "relaxed_in": "r²SCAN", "before_relaxation": {"source": "a guess, made by putting other elements into another crystal's structure, and relaxing or resizing it with learned potentials", "space_group": "P6_3/mcm", "cell": {"a": 7.525, "c": 5.288}, "sites": [["Ti", "4d", "1/3", "2/3", 0], ["Ti", "6g", 0.2254, 0, 0.25], ["Ge", "6g", 0.5955, 0, 0.25], ["C", "2b", 0, 0, 0]]}}, "notes_on_the_results": {"notes": ["The relaxed crystal is itself among the listed phases, one built by analogy with a form of Er₅Ge₃C.", "No lower state came from starting with parallel or opposed spins."]}, "run_times": {"relaxation_and_ground_state": ["The learned potential PET-MAD, first guess at the structure, which DFT may not use (18 atoms): 12 s on 4 vCPUs (AMD EPYC).", "r²SCAN single point, 9 runs (18 atoms): from 12 s (200 k-points, light settings) to 29 s (175 k-points, spin-polarised, light settings) on 4 vCPUs (AMD EPYC), summing to 3.3 min.", "r²SCAN single point, 4 runs: from 9 s (18 atoms, 175 k-points, spin-polarised, light settings) to 45 s (36 atoms, 126 k-points, spin-polarised, light settings) on 16 vCPUs (AMD EPYC), summing to 1.8 min.", "r²SCAN relaxation (18 atoms, 175 k-points, 5 steps): 10 s on 16 vCPUs (AMD EPYC).", "r²SCAN single point with band energies (18 atoms, 216 k-points, bands at 104 k-points): 14 s on 16 vCPUs (AMD EPYC).", "Together these used 49 vCPU-minutes."]}}